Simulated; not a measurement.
{"formula": "Fe2IrCl8", "space_group": "Cm", "property": "band gap", "method": {"name": "HSE06, without phonons or spin–orbit coupling", "program": "dft", "known_error": "In our tests on 44 magnetic insulators of 3d metals, HSE06 missed the measured gap, mostly an edge of absorption, by 0.7 eV on average, and was usually too wide."}, "notes": ["Whether the gap is direct is judged in the zone of the magnetic cell, which is twice as large as the crystal's primitive cell and folds its bands.", "Spin–orbit coupling, which is left out, may change this gap.", "The remaining notes are on the crystal's structure and ground state.", "r²SCAN+U+rVV10 can choose the wrong magnetic order, or give one to a crystal that really has none.", "With a U, an order of the d orbitals can distort a crystal far more than it really does."], "structure": {"cell": {"a": 13.122, "b": 6.914, "c": 5.989, "beta": 90.46}, "sites": [["Fe", "2a", 0, 0, 0], ["Fe", "2a", 0.3192, 0, 0.8604], ["Ir", "2a", 0.1478, 0, 0.4288], ["Cl", "2a", 0.3048, 0, 0.2458], ["Cl", "2a", 0.4803, 0, 0.7603], ["Cl", "2a", 0.8411, 0, 0.0868], ["Cl", "2a", 0.9921, 0, 0.6209], ["Cl", "4b", 0.083, 0.2416, 0.1847], ["Cl", "4b", 0.2155, 0.2324, 0.6705]], "relaxed_in": "r²SCAN+U+rVV10 (U = 2.5 eV on Fe)", "starting_structure": "a calculated one from the Alexandria database"}, "values": {"band_gap_eV": 1.42, "gap_type": "indirect", "least_direct_gap_eV": 1.51, "band_gap_with_spin_orbit_eV": null, "sizes_of_the_largest_moments_within_atomic_spheres_μB": {"Fe": 3.89, "Cl": 0.21}}, "ground_state": {"method": "r²SCAN+U+rVV10", "program": "dft", "energy_above_hull_meV_per_atom": 108, "band_gap_eV": 0.99, "band_gap_with_spin_orbit_eV": 0.94, "magnetic_order": "antiferromagnetic"}, "notes_on_the_results": {"notes": ["HSE06 with spin–orbit coupling isn't set up here for magnets. The change that the coupling makes in r²SCAN+U+rVV10 would leave a gap of 1.38 eV, but what it does to this partly filled shell there needn't hold in HSE06.", "The remaining notes are on the crystal's structure and ground state.", "The crystal's relaxation began in space group C2/m with 11 atoms in the primitive cell, and didn't keep that symmetry."]}, "run_times": {"this_property": ["HSE06 single point with band energies (22 atoms, 18 k-points, bands at 6 k-points, spin-polarised): 95 s on 16 vCPUs (Intel Xeon).", "HSE06 single point with band energies (22 atoms, 18 k-points, bands at 6 k-points, spin-polarised): 65 s on 32 vCPUs (Intel Xeon).", "PBEsol+U single point, 2 runs (22 atoms, 9 k-points, spin-polarised): 23 to 26 s each on 4 vCPUs (Intel Xeon).", "PBEsol+U search for the lowest filling of the orbitals (22 atoms, 9 k-points, spin-polarised, light settings): 3.2 min on 4 vCPUs (Intel Xeon).", "Together these used 76 vCPU-minutes."]}}